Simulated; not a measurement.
{"film": "organosilicate glass (SiCOH) with one methyl group to three Si", "gas": "H₂", "method": "Plane-wave PAW DFT in VASP 6.6.1, at Γ, in fixed periodic cells with one neutral molecule or atom of the gas. The learned potential PET-MAD-S 1.6, with D3, proposed the sites and paths, and chose the optimiser's steps. Any structure here was then relaxed on r²SCAN+rVV10's own forces, with a cutoff of 400 eV and VASP's standard PAW datasets for most non-metals. Those settings also gave the vibrations, and leave multiple bonds such as N₂'s about 1% too long. Energies are single points at those structures, with more accurate datasets and a cutoff of 600 eV, in r²SCAN+rVV10, rev-vdW-DF2, PBE0-D3(BJ) and r²SCAN. The last lacks long-range dispersion, and any of them may prefer another site or path than the first's. Spin is assumed to be absent. Energies have no zero-point or thermal term, unless they say so.", "cells": "The film is modelled by 5 periodic cells, with no surface, which were chosen from 12 for a low energy and a wide gap. Each was built from chosen groups, with no dangling bond, by Wooten, Winer and Weaire's bond switching on our own rough springs, at a chosen 1.72 g/cm³, so its chemistry is assumed, and a deposited film has more defects. The learned potential PET-MAD-S 1.6 then relaxed each, with or without a brief anneal, and kept whichever of 60 or more local disturbances lowered it, and r²SCAN+rVV10 relaxed it to zero stress. This case tried 5 of them, with their atoms relaxed again in VASP.", "check_against_measurements": "This case has no verdict of its own. r²SCAN+rVV10's medians, with zero-point energy, were compared with measurements by marks that were set beforehand. Plain, melt-quenched amorphous SiO₂ passes, against silica glass. For He, Ne, H₂, O₂, Ar and N₂ the barriers to diffusion are off by 0.11 eV (14%) on average, and the permeabilities, at 200 to 1,000 °C, by a factor of 5. With Kr too, the permeabilities' activation energies are off by 0.16 eV (19%). Ar's barriers are too high, and O₂'s and N₂'s too low. SiO₂ of ordinary density that was built by bond switching is too open: its permeabilities are about 30 times too high, and their activation energies just miss their mark of 25%. A looser set of four barriers to diffusion, whose real films may differ from these cells, is off by 44%, and misses its mark of 35%. He's in amorphous ZrSiO₄ is within 1%, and water's is too low by under 10% in SiO₂ and by about a quarter in porous SiCOH, but H₂'s in hydrogenated carbon is six times too high. Against membranes that probably have pores or defects, with no mark, the activation energies of He and H₂ in SiC:H are six to eight times too high, and in the most methylated SiCOH, He's is about 20% too high and CO₂'s a third of the measured one. So a deposited film may pass a gas far more easily than these cells do.", "known_errors": "These are of the barrier to permeation in r²SCAN+rVV10, with percentages of the values' mean size. A case's cells scatter by 0.42 eV (37%) on average, as a standard deviation, so a median of five is itself rough. In cells of 22 films, nearly all of light elements, eight k-points or single points in a second code (our DFT code) each moved it by under 0.01 eV (under 1%) on average. Relaxing at the final settings moved it by 0.02 eV (1%), mostly through one cell that fell by a fifth. In the learned potential, eight copies of the cell with one molecule lowered it by 0.04 eV (3%) on average, and by up to 0.12 eV, in the 20 that converged. A harder search from another seed gave the same value, to 0.03 eV, in 24 of 28 cells, a lower one in two, a higher one in one, and no path in one. ", "film_alone": {"atoms_in_a_cell": {"Si": 30, "C": 10, "O": 55, "H": 30}, "density_g_per_cm3": 1.81, "median_gap_at_Γ_eV": {"r²SCAN+rVV10": 6.2, "rev-vdW-DF2": 5.37, "PBE0-D3(BJ)": 8.0, "r²SCAN": 6.34}}, "definitions": "A cell's path is the lowest that was found on which the gas can go on without end, in any one direction, through the periodic film. A window is a narrow place between two voids, and a top is a maximum of the energy along a path. The barrier to permeation is the highest top's energy minus the free gas's, and is negative where the whole path lies below that. The barrier to diffusion is that top's energy minus the cell's lowest site's, for a gas that has come to equilibrium among the sites. The gas has to stay whole, with no new covalent bond, though it may bind to a metal's ion, and H₂O, NH₃, HF and H₂ to any cation. Nothing here includes pinholes, cracks, grain boundaries, pores wider than a cell or transport after a reaction, any of which can carry far more in a real film. The potential searched the windows, dropping any hop in which the gas reacts, and it alone shows that a path joins up. DFT converged those of its tops that could be the highest, and their rivals, and then relaxed to both sides of the highest. A ring is a loop of the film's bonds at that top. The gas is followed in straight lines from the top to the minima on both sides, and may cross the smallest ring well before or after the top, which counts only if that ring is still whole. A larger ring is also named if one was found around the gas at the top. A top's lowest vibration is taken for the one along the path, and is left out. The gas's vibrations are harmonic, with the film held. One whose force constant is negative or under 0.05 eV/Å² is listed as soft, and is raised to that wherever it's used. The film's strain energy is that of its atoms as they stand, with the gas taken away, minus the relaxed film's. Two of the film's atoms count as bonded up to 0.33 Å beyond their covalent radii's sum, but not a metal to a metal, Si or Ge, nor two cations that only share an edge. A bond is listed as broken or made only if their distance also changes by more than 0.5 Å.", "cells_with_a_value": 5, "doubts": ["Some of these results are doubtful; see the notes after them."], "median_barrier_to_permeation_eV": {"r²SCAN+rVV10": 0.15, "rev-vdW-DF2": 0.17, "PBE0-D3(BJ)": 0.15, "r²SCAN": 0.24}, "methods_with_dispersion_agree_on_that": {"on_the_sign": true, "spread_eV": 0.02, "as_a_percent_of_r²SCAN+rVV10's": 13}, "median_barrier_to_diffusion_eV": {"r²SCAN+rVV10": 0.26, "rev-vdW-DF2": 0.3, "PBE0-D3(BJ)": 0.29, "r²SCAN": 0.27}, "r²SCAN+rVV10's_medians_with_the_gas's_zero-point_energy_eV": {"permeation": 0.24, "diffusion": 0.3}, "rough_permeability": {"about": "By transition-state theory at each cell's highest top alone: (kT/h) × (q_top/q_gas) × exp(−E/kT) × L²/(3V) ÷ RT. E is the barrier to permeation with no zero-point energy, L the path's repeat and V the cell's volume. q_top is the partition function of the gas's vibrations there, less the lowest, and q_gas the free ideal gas's in a unit volume, both from the bottoms of their wells. Every method takes r²SCAN+rVV10's vibrations. For a dilute gas, the flux through a film is this times the difference in pressure, divided by the thickness. It leaves out other paths and tops, tunnelling, the film's own motion and any change in the film on heating. It's therefore uncertain by a power of ten at best, and by many where the barrier is high, the film is cold or the cells differ.", "median_log10_of_mol_per_m_s_Pa": {"25 °C": {"r²SCAN+rVV10": -16.0, "rev-vdW-DF2": -16.4, "PBE0-D3(BJ)": -16.1, "r²SCAN": -17.4}, "200 °C": {"r²SCAN+rVV10": -14.6, "rev-vdW-DF2": -15.0, "PBE0-D3(BJ)": -14.6, "r²SCAN": -15.5}, "400 °C": {"r²SCAN+rVV10": -13.9, "rev-vdW-DF2": -14.3, "PBE0-D3(BJ)": -13.9, "r²SCAN": -14.6}}, "r²SCAN+rVV10's_in_each_cell": {"25 °C": [-15.5, -13.5, -19.3, -16.0, -17.6], "200 °C": [-14.5, -12.9, -16.8, -14.6, -15.8], "400 °C": [-13.9, -12.6, -15.5, -13.8, -14.8]}}, "by_cell": {"cell 1": {"search": "The potential tried 74 windows and relaxed 37 hops among 46 sites, in 16,467 force calls. The path repeats after 12.0 Å. DFT was run at 2 of its 5 tops, and at 3 of rival paths.", "highest_top": {"energy_above_the_free_gas_eV": {"r²SCAN+rVV10": 0.08, "rev-vdW-DF2": 0.13, "PBE0-D3(BJ)": 0.07, "r²SCAN": 0.17}, "r²SCAN+rVV10": {"it_is": "the highest of a few structures that were relaxed across the path, as no saddle converged near the proposed one", "zero-point_energy_above_the_free_gas's_eV": 0.09, "gas's_wavenumbers_per_cm": [220, 310, 460, 500, 4440], "gas's_bonds_Å": [0.741], "nearest_contacts_Å": "H···H 2.19, H···O 2.35, H···O 2.43, H···O 2.53, H···O 2.58, H···O 2.63", "gas's_Bader_charge": -0.01, "from_its_centre_to_the_untouched_film's_nearest_atom_Å": 2.27, "film's_largest_move_Å": "H 0.27", "film's_strain_energy_eV": 0.02, "film's_bonds_changed": "none", "gas's_atoms_from_its_centre_Å": "H -0.15 0.31 -0.13; H 0.15 -0.31 0.13", "film's_atoms_within_4_Å_of_that_centre": "H -0.68 -0.96 2.05; O 0.19 -2.65 -0.11; H -1.46 0.61 2.18; O 1.73 -1.22 -1.70; O 0.90 2.59 0.18; O -1.70 2.16 0.20; O 0.65 1.02 -2.53; C -1.61 -0.46 2.34; Si 2.03 0.30 -2.14; H -2.40 -0.81 1.67; O 2.76 1.08 -0.94; Si -0.49 2.96 0.89; Si 1.17 -2.69 -1.42; H 2.57 0.84 2.02; Si 2.50 2.28 0.11; O -1.90 1.55 -2.39; O -0.40 2.62 2.46; Si -2.61 2.33 -1.16; Si -0.59 1.67 -3.32; Si -1.06 -3.61 0.31; C 3.12 1.75 1.75"}}, "barrier_to_diffusion_eV": {"r²SCAN+rVV10": 0.2, "rev-vdW-DF2": 0.26, "PBE0-D3(BJ)": 0.22, "r²SCAN": 0.21}, "the_step_across_that_top_in_r²SCAN+rVV10": {"gas's_move_Å": 0.3, "film's_largest_move_Å": 0.0, "top_above_the_minima_on_its_two_sides,_at_the_relaxations'_settings_eV": [0.18, 0.17]}}, "cell 2": {"search": "The potential tried 74 windows and relaxed 40 hops among 37 sites, in 15,971 force calls. The path repeats after 12.1 Å. DFT was run at 6 of its 6 tops, and at 10 of rival paths.", "highest_top": {"energy_above_the_free_gas_eV": {"r²SCAN+rVV10": 0.03, "rev-vdW-DF2": 0.03, "PBE0-D3(BJ)": -0.01, "r²SCAN": 0.09}, "r²SCAN+rVV10": {"it_is": "a converged saddle", "zero-point_energy_above_the_free_gas's_eV": 0.06, "gas's_wavenumbers_per_cm": ["soft", 190, 220, 360, 4410], "gas's_bonds_Å": [0.743], "nearest_contacts_Å": "H···H 2.19, H···H 2.45, H···H 2.60, H···H 2.72, H···H 2.86, H···H 2.90", "gas's_Bader_charge": 0.0, "from_its_centre_to_the_untouched_film's_nearest_atom_Å": 2.01, "film's_largest_move_Å": "H 0.30", "film's_strain_energy_eV": 0.02, "film's_bonds_changed": "none", "gas's_atoms_from_its_centre_Å": "H 0.20 0.14 0.28; H -0.20 -0.14 -0.28", "film's_atoms_within_4_Å_of_that_centre": "H -0.04 -1.83 1.22; H -0.96 2.21 -0.31; H 2.00 0.76 -1.49; H 0.68 1.87 -1.90; H -1.72 1.10 2.17; C 1.55 1.34 -2.30; H -0.89 -0.27 2.94; H -2.66 1.73 -0.21; C -1.97 2.44 -0.68; C -0.24 -2.72 1.81; H 1.20 0.64 -3.07; H 1.03 -2.15 -2.53; H -1.99 2.27 -1.75; C -1.59 0.56 3.11; H -1.32 -2.79 1.97; H 3.50 0.79 1.31; H 0.23 -2.62 2.79"}}, "barrier_to_diffusion_eV": {"r²SCAN+rVV10": 0.14, "rev-vdW-DF2": 0.16, "PBE0-D3(BJ)": 0.12, "r²SCAN": 0.13}, "the_step_across_that_top_in_r²SCAN+rVV10": {"gas's_move_Å": 6.2, "film's_largest_move_Å": 0.1, "smallest_ring_found_that_the_gas_passes_through": "our search found none, but can miss a large one", "top_above_the_minima_on_its_two_sides,_at_the_relaxations'_settings_eV": [0.13, 0.14]}}, "cell 3": {"search": "The potential tried 74 windows and relaxed 46 hops among 51 sites, in 27,474 force calls. The path repeats after 12.2 Å. DFT was run at 1 of its 4 tops, and at 3 of rival paths.", "highest_top": {"energy_above_the_free_gas_eV": {"r²SCAN+rVV10": 0.32, "rev-vdW-DF2": 0.35, "PBE0-D3(BJ)": 0.28, "r²SCAN": 0.4}, "r²SCAN+rVV10": {"it_is": "a converged saddle", "zero-point_energy_above_the_free_gas's_eV": 0.09, "gas's_wavenumbers_per_cm": [120, 260, 380, 670, 4450], "gas's_bonds_Å": [0.739], "nearest_contacts_Å": "H···H 2.01, H···O 2.20, H···H 2.22, H···H 2.31, H···C 2.48, H···O 2.54", "gas's_Bader_charge": -0.01, "from_its_centre_to_the_untouched_film's_nearest_atom_Å": 1.76, "film's_largest_move_Å": "H 0.41", "film's_strain_energy_eV": 0.13, "film's_bonds_changed": "none", "gas's_atoms_from_its_centre_Å": "H -0.11 0.35 0.06; H 0.11 -0.35 -0.06", "film's_atoms_within_4_Å_of_that_centre": "H -0.26 -0.54 -2.03; O -0.84 1.25 1.93; H -1.21 1.65 -1.36; H 1.50 -0.71 -1.88; O 0.83 -0.83 2.33; C 0.61 -1.12 -2.37; Si 0.33 0.62 2.86; H 0.48 -2.15 -2.04; H -3.24 -0.41 0.81; C -1.14 2.42 -2.13; H -0.09 2.50 -2.44; Si 2.17 -1.74 2.25; Si -2.44 1.42 2.25; O 1.64 1.58 2.85; O 3.28 -1.26 1.14; C -3.34 -0.13 1.86; H -2.96 -0.96 2.47"}}, "barrier_to_diffusion_eV": {"r²SCAN+rVV10": 0.44, "rev-vdW-DF2": 0.47, "PBE0-D3(BJ)": 0.41, "r²SCAN": 0.43}, "the_step_across_that_top_in_r²SCAN+rVV10": {"gas's_move_Å": 5.0, "film's_largest_move_Å": 0.2, "smallest_ring_found_that_the_gas_passes_through": "Si₁₁O₁₁", "top_above_the_minima_on_its_two_sides,_at_the_relaxations'_settings_eV": [0.38, 0.4]}}, "cell 4": {"search": "The potential tried 73 windows and relaxed 35 hops among 50 sites, in 18,532 force calls. The path repeats after 16.9 Å. DFT was run at 1 of its 5 tops, and at 1 of rival paths.", "highest_top": {"energy_above_the_free_gas_eV": {"r²SCAN+rVV10": 0.15, "rev-vdW-DF2": 0.17, "PBE0-D3(BJ)": 0.15, "r²SCAN": 0.24}, "r²SCAN+rVV10": {"it_is": "the highest of a few structures that were relaxed across the path, as no saddle converged near the proposed one", "zero-point_energy_above_the_free_gas's_eV": 0.08, "gas's_wavenumbers_per_cm": [140, 280, 340, 560, 4440], "gas's_bonds_Å": [0.74], "nearest_contacts_Å": "H···H 2.25, H···H 2.26, H···H 2.40, H···H 2.45, H···H 2.53, H···O 2.54", "gas's_Bader_charge": 0.0, "from_its_centre_to_the_untouched_film's_nearest_atom_Å": 2.11, "film's_largest_move_Å": "H 0.47", "film's_strain_energy_eV": 0.07, "film's_bonds_changed": "none", "gas's_atoms_from_its_centre_Å": "H 0.33 -0.12 0.12; H -0.33 0.12 -0.12", "film's_atoms_within_4_Å_of_that_centre": "H -0.14 2.13 0.92; H 0.38 1.80 -1.45; H 1.58 0.56 -1.81; O -1.99 -1.10 1.38; H 1.50 -1.85 -1.31; O 0.38 -2.19 1.58; C 1.44 1.63 -1.67; H 2.62 -0.90 -0.30; O -2.77 0.90 -0.15; H 2.02 1.95 -0.80; Si -0.81 -1.49 2.39; C 2.29 -1.91 -0.56; O -0.28 -0.16 3.13; Si -3.10 -0.62 0.35; C -0.14 3.10 1.41; Si 1.72 -2.84 0.93; O -3.17 -1.61 -0.94; H -1.12 3.22 1.90; H -0.04 3.87 0.65"}}, "barrier_to_diffusion_eV": {"r²SCAN+rVV10": 0.26, "rev-vdW-DF2": 0.3, "PBE0-D3(BJ)": 0.29, "r²SCAN": 0.27}, "the_step_across_that_top_in_r²SCAN+rVV10": {"gas's_move_Å": 6.4, "film's_largest_move_Å": 0.2, "smallest_ring_found_that_the_gas_passes_through": "Si₁₁O₁₁", "top_above_the_minima_on_its_two_sides,_at_the_relaxations'_settings_eV": [0.27, 0.25]}}, "cell 5": {"search": "The potential tried 73 windows and relaxed 51 hops among 43 sites, in 31,542 force calls. The path repeats after 11.5 Å. DFT was run at 3 of its 5 tops, and at 4 of rival paths.", "highest_top": {"energy_above_the_free_gas_eV": {"r²SCAN+rVV10": 0.23, "rev-vdW-DF2": 0.26, "PBE0-D3(BJ)": 0.19, "r²SCAN": 0.3}, "r²SCAN+rVV10": {"it_is": "a converged saddle", "zero-point_energy_above_the_free_gas's_eV": 0.08, "gas's_wavenumbers_per_cm": [220, 230, 340, 510, 4430], "gas's_bonds_Å": [0.741], "nearest_contacts_Å": "H···H 2.10, H···H 2.19, H···H 2.44, H···H 2.58, H···O 2.60, H···O 2.67", "gas's_Bader_charge": 0.0, "from_its_centre_to_the_untouched_film's_nearest_atom_Å": 1.55, "film's_largest_move_Å": "H 0.78", "film's_strain_energy_eV": 0.13, "film's_bonds_changed": "none", "gas's_atoms_from_its_centre_Å": "H -0.19 -0.31 0.07; H 0.19 0.31 -0.07", "film's_atoms_within_4_Å_of_that_centre": "H 0.18 -1.31 -1.85; H -0.94 1.95 -0.75; H 1.55 -1.77 -0.83; O -0.04 0.28 2.60; C 1.20 -1.70 -1.86; H -0.43 2.67 0.78; C -0.66 2.89 -0.26; O -1.77 -1.57 1.82; Si -1.53 -0.31 2.79; H 0.24 3.26 -0.76; Si 1.49 0.11 3.11; O 2.20 -1.19 2.47; O -2.59 0.85 2.40; H 2.34 2.82 -0.20; O 2.78 0.72 -2.29; H 1.17 -2.71 -2.27; Si 2.30 -0.70 -2.93; O 2.32 1.41 2.65"}}, "barrier_to_diffusion_eV": {"r²SCAN+rVV10": 0.34, "rev-vdW-DF2": 0.38, "PBE0-D3(BJ)": 0.32, "r²SCAN": 0.33}, "the_step_across_that_top_in_r²SCAN+rVV10": {"gas's_move_Å": 5.4, "film's_largest_move_Å": 0.2, "smallest_ring_found_that_the_gas_passes_through": "Si₁₃O₁₃", "top_above_the_minima_on_its_two_sides,_at_the_relaxations'_settings_eV": [0.23, 0.32]}}}, "notes_on_the_results": {"doubts": ["Across cell 1's highest top the gas's centre moves only 0.3 Å, so there it only turns or shifts, and a lower path may avoid that."]}, "run_times": ["r²SCAN+rVV10 relaxation and vibrations of the free gas, in VASP (2 atoms): 198 s on 16 vCPUs (AMD EPYC).", "single points in r²SCAN+rVV10, then rev-vdW-DF2, then r²SCAN, then PBE0-D3(BJ), in VASP, 16 runs (2 to 127 atoms): 162 to 1,964 s each on 16 vCPUs (AMD EPYC, Intel Xeon).", "r²SCAN+rVV10 relaxation of the film alone, in VASP, 7 runs (125 atoms): 247 to 530 s each on 16 vCPUs (AMD EPYC, Intel Xeon).", "the search for sites and paths with the learned potential PET-MAD-S 1.6, 5 runs (127 atoms): 3,238 to 8,126 s each on 16 vCPUs (AMD EPYC).", "r²SCAN+rVV10 relaxation of the gas at a site, in VASP, 20 runs (127 atoms): 157 to 554 s each on 16 vCPUs (AMD EPYC, Intel Xeon).", "r²SCAN+rVV10 search for the saddle at a top, in VASP, 34 runs (127 atoms): 289 to 1,239 s each on 16 vCPUs (AMD EPYC, Intel Xeon).", "r²SCAN+rVV10 relaxations from both sides of the highest top, in VASP, 5 runs (127 atoms): 691 to 1,517 s each on 16 vCPUs (AMD EPYC).", "single points in r²SCAN+rVV10, in VASP, 10 runs (125 atoms): 219 to 472 s each on 16 vCPUs (AMD EPYC, Intel Xeon).", "r²SCAN+rVV10 vibrations of the gas in the held film, in VASP, 10 runs (127 atoms): 443 to 748 s each on 16 vCPUs (AMD EPYC, Intel Xeon)."]}